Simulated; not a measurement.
{"formula": "Na2MnPuS4", "space_group": "P2/m", "property": "magnetic ordering temperature, exchange couplings and magnons", "method": {"name": "r²SCAN fit to collinear orders' energies, with a classical Monte Carlo", "program": "The DFT code and UppASD 6.0.2", "known_error": "On insulators in our tests, it came within a quarter of the measured ordering temperature for 8 of 17, and was mostly too high."}, "notes": ["These values belong to the calculated collinear order, which may well not be the real one, and another order would have others.", "The couplings are from the energies of collinear orders, with the relaxed crystal held. 24 runs were made, in cells of up to 32 atoms. The k-meshes have 36 to 120 points. The order's distortion, which is averaged out of the structure, is left out of these runs too. It lowers the calculated order, so the model can understate that order's stability and its ordering temperature.", "The Curie–Weiss temperature is much rougher than an ordering temperature, and can have the wrong sign where couplings compete.", "For Cr, Mn, Fe and Ni, r²SCAN's couplings are about 1.2 to 2.2 times too strong (judging by Alaei et al., arXiv:2504.15764). Classical spins order too low, which partly hides that in the temperature.", "The remaining notes are on the crystal's structure and ground state.", "A partly filled 5f shell has several states in r²SCAN, and a calculation can end in one that is up to 0.1 eV per atom above the lowest, with another gap and another ranking of the magnetic orders.", "r²SCAN puts the filled 5f levels of plutonium too high and the empty ones too low, so the real gap may be much wider than r²SCAN's.", "r²SCAN can choose the wrong magnetic order, or give one to a crystal that really has none."], "caution": "Some of these results are doubtful; see the notes after them.", "structure": {"cell": {"a": 6.56, "b": 3.933, "c": 6.963, "beta": 108.51}, "sites": [["Na", "1a", 0, 0, 0], ["Na", "1e", 0.5, 0.5, 0], ["Mn", "1f", 0, 0.5, 0.5], ["Pu", "1g", 0.5, 0, 0.5], ["S", "2m", 0.2348, 0, 0.7186], ["S", "2n", 0.2515, 0.5, 0.2742]], "relaxed_in": "r²SCAN", "starting_structure": "a calculated one from the Alexandria database"}, "values": {"neel_temperature_K": null}, "ground_state": {"method": "r²SCAN", "program": "dft", "energy_above_hull_meV_per_atom": 28, "magnetic_order": "antiferromagnetic"}, "notes_on_the_results": {"notes": ["The fit is too poor for any of the figures below to be given as a value. Such a misfit comes from couplings of more than two spins, from orbitals that are filled differently in different orders, or from longer couplings than could be fitted.", "They are fitted to E = −Σ J e·e over pairs of unit vectors, so a positive J favours parallel spins. There are 7 couplings, out to 7.0 Å, which take in those of longer bonds. Of the couplings, 4 are too small to tell from none, and taken as none. The fit has no separate term for 2 bonds within that reach, the shortest at 6.96 Å, so their couplings are either missing or taken in by others. The fit misses the energies by 14 meV per spin, where those energies span 98 meV per spin. The spins are Mn 4.9 and Pu 4.1 μB, by the orders' net moments. Spin–orbit coupling is left out, and the functional describes the f moments of Pu badly, so what follows may be far from the truth.", "The chief couplings in meV, each with the first atom's number of such neighbours and how their spins lie: Mn–Pu +18.6 (4 at 3.82 Å, half opposed); Mn–Mn −30.0 (2 at 3.93 Å, opposed), −21.3 (2 at 6.56 Å, parallel).", "All of one atom's couplings add up to: Mn +17.5, Pu 0.00 meV. In such a sum each counts as positive where it favours this order. In the model, parallel spins lie 7.1 meV per spin below this order, with the structure held.", "Cooled in UppASD, the model ends in a spiral or canted state, 28 meV per spin below this order. That gain is 86.5% of the cooled state's energy. In that state the Mn–Pu pairs at 3.82 Å that are opposed in this order have a mean cosine of +0.36, and the Mn–Mn pairs at 6.56 Å that are parallel in this order have a mean cosine of −0.74.", "In a classical Monte Carlo (UppASD) the cooled state orders at 127 K, against 397 K in mean field. That state isn't the collinear order that was calculated. In one direction its order has next to no stiffness, since its layers or chains are hardly coupled or since couplings cancel, and a lone layer or chain of such spins never quite orders. So the Monte Carlo's figure is only an estimate: the temperature at which the order spreads across the finite sample that was simulated, or across one of its layers. Whether and where the real crystal orders would depend on its anisotropy and on quantum fluctuations, which are left out. The Curie–Weiss temperature is +48 K for these classical spins.", "With the same couplings, quantum spins that all had one S would have mean-field and Curie–Weiss temperatures (S + 1)/S times as large as these classical ones. But the model's moments differ in size, and if the real spins do too, no such factor holds.", "The remaining notes are on the crystal's structure and ground state.", "The ground state's moments on plutonium are the spins alone, without the orbital moments that spin–orbit coupling brings. The real moments on plutonium, and their order, may be quite different, or they may vanish.", "In its magnetic order, a distortion shifts atoms by up to 0.03 Å, which is averaged out in the structure that is given."]}, "run_times": {"this_property": ["r²SCAN single point, 22 runs (spin-polarised): from 22 s (16 atoms, 60 k-points) to 15 min (32 atoms, 36 k-points) on 16 vCPUs, summing to 60 min.", "r²SCAN single point, 2 runs (8 atoms, 120 k-points, spin-polarised): 87 s to 1.8 min each on 4 vCPUs (Intel Xeon).", "UppASD, classical Heisenberg Monte Carlo temperature scan with the model's ground state (4 spins and 12 couplings per cell, supercells of some thousands of spins): 91 s on 16 vCPUs (AMD EPYC).", "Together these used 17 vCPU-hours."]}}